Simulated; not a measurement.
{"formula": "Na2SnGe2O6(OH)2", "space_group": "P-1", "property": "Seebeck coefficient against doping and temperature", "of": {"carriers": "holes"}, "method": {"name": "Boltzmann equation at a constant relaxation time, on HSE06's bands with spin–orbit coupling, as our own script fitted them to its levels and r²SCAN's", "program": "The DFT code and BoltzTraP2 26.3.1", "known_error": "In our only tests with gaps over 1 eV in r²SCAN, on three oxides and TiCoSb, whose gaps reach 2.2 eV, it fell short of all 14 measured coefficients, typically by a third. Our checks add no k-points between the lines that a note describes, so a value can occasionally be off by several times what they show, above all where many bands cross near an edge, as in a supercell."}, "notes": ["Each mass is that of one parabolic band with as many holes and the same conductivity or Seebeck coefficient.", "The values without an axis are for grains of all orientations side by side. In so low a symmetry the axes are the conductivity's principal ones, which are found anew at each doping and temperature.", "While one sign of carrier conducts, the coefficient depends on how the relaxation time changes with energy, and not on its length. The second set of values has scattering in proportion to the density of states, which in doped crystals missed measurements by more, nearly always falling short, and sometimes had the wrong sign.", "Doping only moves the Fermi level in the static crystal's bands, which is crude at 10²¹ per cm³. Phonon drag and polarons are left out, and whether the crystal can be so doped or so heated isn't calculated.", "The remaining notes are on the crystal's structure and ground state.", "The gap in r²SCAN is typically 20 to 30% too narrow, by our tests."], "caution": "Some of these results are doubtful; see the notes after them.", "structure": {"cell": {"a": 5.537, "b": 5.867, "c": 11.365, "alpha": 88, "beta": 79.7, "gamma": 75.77}, "sites": [["Na", "2i", -0.009, 0.8244, 0.6504], ["Na", "2i", 0.2617, 0.4203, 0.062], ["Sn", "1a", 0, 0, 0], ["Sn", "1f", 0.5, 0, 0.5], ["Ge", "2i", 0.1783, 0.2837, 0.7497], ["Ge", "2i", 0.3261, 0.5604, 0.3748], ["O", "2i", 0.1322, 0.5582, 0.2662], ["O", "2i", 0.1644, 0.0637, 0.1406], ["O", "2i", 0.1576, 0.2526, 0.903], ["O", "2i", 0.2467, 0.8323, 0.4466], ["O", "2i", 0.2802, 0.3219, 0.4627], ["O", "2i", 0.2945, 0.0249, 0.6687], ["O", "2i", 0.3135, 0.7388, 0.938], ["O", "2i", 0.3595, 0.496, 0.7079], ["H", "2i", 0.3414, 0.982, 0.1256], ["H", "2i", 0.3131, 0.7011, 0.8557]], "relaxed_in": "r²SCAN", "starting_structure": "a calculated one from the Materials Project"}, "values": {"net_doping_per_cm3": [1e+18, 1e+19, 1e+20, 1e+21], "seebeck_coefficient_microvolt_per_K": {"300 K": [744, 546, 347, 141], "600 K": [786, 588, 389, 190], "900 K": [840, 642, 444, 250]}, "seebeck_coefficient_with_scattering_by_density_of_states_microvolt_per_K": {"300 K": [749, 551, 353, 154], "600 K": [784, 585, 386, 183], "900 K": [816, 618, 420, 221]}, "seebeck_coefficient_by_axis_microvolt_per_K": {"best conducting": {"300 K": [749, 550, 352, 148], "600 K": [785, 587, 388, 186], "900 K": [826, 628, 429, 233]}, "second": {"300 K": [740, 541, 341, 127], "600 K": [786, 587, 389, 194], "900 K": [851, 653, 455, 263]}, "third": {"300 K": [720, 521, 323, 120], "600 K": [807, 609, 411, 225], "900 K": [null, null, null, null]}}, "conductivity_over_relaxation_time_1e18_per_ohm_m_s": {"300 K": [0.0021, 0.021, 0.2, 1.8], "600 K": [0.0014, 0.014, 0.14, 1.2], "900 K": [0.0011, 0.011, 0.11, 1.0]}, "conductivity_over_relaxation_time_by_axis_1e18_per_ohm_m_s": {"best conducting": {"300 K": [0.004, 0.04, 0.4, 3.7], "600 K": [0.0028, 0.028, 0.28, 2.5], "900 K": [0.0021, 0.021, 0.21, 2.0]}, "second": {"300 K": [0.0018, 0.018, 0.18, 1.5], "600 K": [0.0012, 0.012, 0.11, 1.0], "900 K": [0.00095, 0.0095, 0.094, 0.89]}, "third": {"300 K": [0.00035, 0.0035, 0.034, 0.27], "600 K": [0.00022, 0.0022, 0.022, 0.19], "900 K": [null, null, null, null]}}, "fermi_level_below_the_valence_band_top_eV": {"300 K": [-0.18, -0.12, -0.06, 0.01], "600 K": [-0.4, -0.28, -0.16, -0.03], "900 K": [-0.63, -0.45, -0.27, -0.08]}, "conductivity_mass_in_electron_masses": {"300 K": [14, 14, 14, 16], "600 K": [20, 20, 21, 23], "900 K": [26, 26, 26, 27]}, "seebeck_mass_in_electron_masses": {"300 K": [7.0, 7.0, 6.9, 5.6], "600 K": [4.8, 4.8, 4.8, 4.4], "900 K": [4.9, 4.9, 4.9, 4.9]}, "highest_power_factor_over_relaxation_time_1e10_W_per_m_K2_s": {"300 K": 4.1, "600 K": 4.5, "900 K": 6.4}, "doping_at_that_power_factor_per_cm3": {"300 K": 6e+20, "600 K": 1e+21, "900 K": 1e+21}, "seebeck_coefficient_at_that_power_factor_microvolt_per_K": {"300 K": 194, "600 K": 193, "900 K": 250}, "gap_of_these_bands_eV": 4.84}, "ground_state": {"method": "r²SCAN", "program": "dft", "energy_above_hull_meV_per_atom": 0, "magnetic_order": "none"}, "notes_on_the_results": {"notes": ["The holes are so heavy that they may hop rather than move in bands, which the calculation assumes.", "The bands are r²SCAN's, corrected by a fit to HSE06's own levels at 37 k-points. Near the edges the fit misses a point that is left out of it by about 6 meV, on average.", "The bands have a gap of 4.84 eV, against a gap of 3.65 eV in r²SCAN with spin–orbit coupling.", "Within 0.3 eV of their top, the valence bands have maxima at the zone-boundary point k = (0.5, 0, 0) (one valley), at the zone-boundary point k = (0.5, 0, 0) (one valley, 0.15 eV lower), at Γ (one valley, 0.20 eV lower), at a point near k = (−0.4, 0.12, 0.22) (2 valleys, 0.20 eV lower) and further off at other points. Here k is in the reciprocal axes of the conventional cell. Valleys with a barrier of under 15 meV between them count as one. Where two bands cross, the interpolation can make the crossing look like a valley.", "The sums count the calculated bands' states within 1.2 eV of the band edges, with BoltzTraP2's limit on the Fermi function's argument (fd._FD_XMAX) set to 60. For the second set, our script finds the mean squared velocity at each energy in bins of 0.005 meV, on up to eight randomly shifted k-meshes.", "BoltzTraP2 interpolated the bands from 1,026 k-points that symmetry leaves distinct, and misses further points near the edges by about 1 meV. The crystal's lattice planes lie up to 11.2 Å apart, so each k-point near a band edge was put on a line of 16 across the zone, at right angles to those planes. As a check, the sums were repeated with lines of half as many, and with a Fourier series that is smoother from one line to the next, each time with other random shifts. That changes the given tables of Seebeck coefficients and conductivities by 4% or less, with a coefficient's size taken as at least 86 μV/K and at most 500. Any that it changes by over 5%, or doesn't give, is null, as is an axis's coefficient wherever its conductivity is. So is any mass or power factor that rests on one, or itself changes by over 10%, or whose best doping isn't settled.", "The highest power factor is sought among the dopings of 10¹⁷ to 10²¹ per cm³ that give the coefficient the carriers' own sign, and leave the Fermi level within 0.5 eV of the gap. At 900 K it is still rising at one of those limits."]}, "run_times": {"this_property": ["r²SCAN+SOC single point with band energies, 6 runs (30 atoms, 30 k-points): from 18 s (bands at 7 k-points) to 44 s (bands at 53 k-points) on 16 vCPUs (AMD EPYC), summing to 3.2 min.", "Gaussian-process model of a hybrid's correction to the bands, 3 runs: 2 s each on 4 vCPUs, summing to 6 s.", "HSE06+SOC single point with band energies, 4 runs (30 atoms, 12 k-points, light settings): from 55 s to 94 s (both of those: bands at 6 k-points) on 32 vCPUs, summing to 4.5 min.", "r²SCAN+SOC single point with band energies, 12 runs (30 atoms, 30 k-points): from 64 s to 3.1 min (both of those: bands at 70 k-points) on 16 vCPUs (Intel Xeon), summing to 20 min.", "BoltzTraP2, band interpolation and Boltzmann transport, 3 runs (30 atoms, 20 bands): from 36 s (514 irreducible k-points) to 59 s (1,026 irreducible k-points) on 4 vCPUs (AMD EPYC), summing to 2.4 min.", "BoltzTraP2, band interpolation and search for valleys (30 atoms, 20 bands, 191 irreducible k-points): 6 s on 4 vCPUs (AMD EPYC).", "Together these used 8.7 vCPU-hours."]}}